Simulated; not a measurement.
{"formula": "BaMnO3", "space_group": "P6_3cm", "property": "spontaneous polarisation and its reversal", "method": {"name": "r²SCAN+U (U = 1.7 eV on Mn), by the Berry phase along a path from a relaxed non-polar structure, at 0 K", "program": "The DFT code, with our own scripts for that structure, the path, the branch and the barrier", "known_error": "In our tests on 22 ferroelectric phases, the polarisation at 0 K was typically 28% from the one measured at finite temperature and usually too high, by half or more in all five with barriers under 5 meV per atom. At worst it was 6.6 times the measured one in SrBi₂Ta₂O₉ and 3.5 times in Sn₂P₂S₆, or 1.9 and 2.3 times other published values, which we took up only after seeing those misses. No measurement tests the barrier or the field."}, "notes": ["The polarisation is the change from the reference, a non-polar structure halfway to the reversed crystal, on the one branch that the Berry phase follows over 7 points of a path from there to the crystal, which are interpolated and not relaxed. It is the charge that this route carries, and one that moves other atoms, or turns whole molecules, can give another size or the opposite sign.", "The reference was relaxed with its symmetry held, and is given with its own axes, origin and order of sites.", "The shifts of the crystal's sites run from the reference to the crystal, and are measured from the mean of the O atoms.", "Of two far references that were found, DFT was given only the one that a learned potential, PET-OMat, chose after relaxing each itself. No value here is the potential's.", "References were sought only in the crystal's primitive cell. An antipolar order that needs a larger cell wasn't tried, and could lie far lower, even below the crystal.", "The remaining notes are on the crystal's structure and ground state.", "In our tests on oxides, the gap in r²SCAN with a U missed measured ones by 0.5 eV on average, and was about as often too wide as too narrow.", "r²SCAN+U can choose the wrong magnetic order, or give one to a crystal that really has none."], "caution": "Some of these results are doubtful; see the notes after them.", "structure": {"cell": {"a": 9.906, "c": 4.868}, "sites": [["Ba", "6c", 0.3338, 0, 0], ["Mn", "2a", 0, 0, 0.1895], ["Mn", "4b", "1/3", "2/3", 0.2933], ["O", "6c", 0.1477, 0, 0.4375], ["O", "12d", 0.1856, 0.5188, 0.5448]], "relaxed_in": "r²SCAN+U (U = 1.7 eV on Mn)", "starting_structure": "a measured one from the Crystallography Open Database"}, "values": {"spontaneous_polarisation_μC_per_cm2": 2.9, "switching_barrier_upper_bound_meV_per_atom": 0.1, "polar_well_depth_upper_bound_meV_per_atom": 0.1, "ideal_switching_field_upper_bound_MV_per_cm": null, "its_components_along_the_axes_μC_per_cm2": {"c": -2.9}, "quanta_between_branches_μC_per_cm2": {"c": 18.9}, "shifts_along_the_polarisation_Å": {"Ba": 0.04, "Mn1": 0.07, "Mn2": -0.03, "O1": 0.07, "O2": -0.03}, "reference_band_gap_eV": 2.86, "reference_energy_above_the_crystal_meV_per_atom": 0.1, "reference_structure": {"space_group": "P-3c1", "cell": {"a": 9.905, "c": 4.864}, "sites": [["Ba", "6f", 0.3327, 0, 0.25], ["Mn", "2b", 0, 0, 0], ["Mn", "4d", "1/3", "2/3", 0.0555], ["O", "6f", 0.852, 0, 0.25], ["O", "12g", 0.1854, 0.5189, 0.8074]]}}, "ground_state": {"method": "r²SCAN+U", "program": "dft", "energy_above_hull_meV_per_atom": 0, "magnetic_order": "antiferromagnetic"}, "notes_on_the_results": {"notes": ["The energy hardly changes along the path, so the calculation can't tell whether the crystal is polar at all.", "No switching field is given, since the path doesn't rise clearly above the crystal.", "The path has a gap at every point that was calculated.", "Another reference, in space group P6_3/mmc, lies 0.9 meV per atom above the crystal. Its unrelaxed path's barrier is 0.9 meV per atom. It gives the same polarisation.", "The search went on to far references, which take a large shear, or a shift of over 1.2 Å for some atom or 0.56 Å as a root mean square, but any that DFT was given couldn't be relaxed, or changed too far as it relaxed."]}, "run_times": {"this_property": ["r²SCAN+U relaxation, 4 runs (30 atoms, spin-polarised): from 18 s (45 k-points, 5 steps) to 3.3 min (24 k-points, 27 steps) on 16 vCPUs (AMD EPYC), summing to 4.3 min.", "r²SCAN+U single point, 3 runs (30 atoms, spin-polarised): from 29 s (128 k-points) to 48 s (64 k-points) on 16 vCPUs (AMD EPYC), summing to 1.8 min.", "r²SCAN+U single point with band energies, 4 runs (30 atoms, 128 k-points, spin-polarised): from 24 s (bands at 3 k-points) to 45 s (bands at 51 k-points) on 16 vCPUs (AMD EPYC), summing to 2.4 min.", "r²SCAN+U single point with Berry-phase polarisation, 13 runs (30 atoms, 45 k-points, spin-polarised): 14 to 24 s each on 16 vCPUs (AMD EPYC), summing to 4.3 min.", "The learned potential PET-OMat, screening of polarisation-switching paths (30 atoms, 2 paths): 27 s on 4 vCPUs (AMD EPYC).", "Together these used 3.4 vCPU-hours."]}}